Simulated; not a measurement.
{"formula": "Cu2SnS3", "space_group": "Imm2", "property": "electric field gradients and quadrupole couplings", "method": {"name": "r²SCAN", "program": "dft", "known_error": "In our tests on 74 crystals, 83 quadrupole couplings of various elements lay typically 10% from the measured ones, and within 25% four times in five, though small ones can be far off."}, "notes": ["The gradients are for atoms at rest. Vzz is the tensor's principal value of largest size. A coupling is the size of eQVzz/h, for the isotope's tabulated quadrupole moment Q (Stone, IAEA, INDC(NDS)-0833, 2021). A site's number counts its element's sites in the structure's order.", "Spin–orbit coupling is left out, which can move the gradients at and beside Sn. In our tests it moved some heavy elements' by next to nothing, and Bi's in Bi₂Se₃ by over half.", "The remaining notes are on the crystal's structure and ground state.", "r²SCAN puts Cu's and Ag's filled d levels too high, so such a compound's gap is typically 0.6 to 1.1 eV too narrow, and can close."], "caution": "Some of these results are doubtful; see the notes after them.", "structure": {"cell": {"a": 3.877, "b": 11.489, "c": 5.384}, "sites": [["Cu", "4d", 0, 0.3289, 0], ["Sn", "2a", 0, 0, 0.0295], ["S", "2b", 0, 0.5, 0.2325], ["S", "4d", 0, 0.1761, 0.2736]], "relaxed_in": "r²SCAN", "starting_structure": "a calculated one from the Alexandria database"}, "values": {"sites": {"Cu": {"Vzz_1e21_V_per_m2": 2.2, "asymmetry": 0.49, "Vzz_axis": "at 52° to its shortest bond (to S)", "isotope": "63Cu", "quadrupole_coupling_size_MHz": 11.7, "highest_NQR_line_MHz": 6.08}, "Sn": {"Vzz_1e21_V_per_m2": -10.0, "asymmetry": 0.55}, "S1": {"Vzz_1e21_V_per_m2": -10.7, "asymmetry": 0.47, "isotope": "33S", "quadrupole_coupling_size_MHz": 18.0, "highest_NQR_line_MHz": 9.33}, "S2": {"Vzz_1e21_V_per_m2": 12.4, "asymmetry": 0.01, "isotope": "33S", "quadrupole_coupling_size_MHz": 20.9, "highest_NQR_line_MHz": 10.4}}}, "ground_state": {"method": "r²SCAN", "program": "dft", "energy_above_hull_meV_per_atom": 19, "magnetic_order": "none"}, "notes_on_the_results": {"notes": ["By Löwdin's projections, Cu's d orbitals hold 9.78 electrons, and dxy + dx²−y² − (dxz + dyz)/2 − dz² is +0.01, with z along the axis of Vzz. These counts move charge from anions to cations, so they compare only between sites with like neighbours, and to about 0.03 electron. A positive imbalance makes Vzz more positive, but uneven p orbitals, which aren't counted, often outweigh it.", "At Sn, S1 and S2, a coarser mesh of k-points may change the gradient by up to a quarter, or by 0.04 × 10²¹ V/m² where it is small."]}, "run_times": {"this_property": ["r²SCAN single point with electric field gradients (6 atoms, 3,087 k-points): 17 s on 16 vCPUs (AMD EPYC).", "r²SCAN single point with electric field gradients (6 atoms, 1,536 k-points): 36 s on 4 vCPUs (AMD EPYC).", "r²SCAN single point (6 atoms, 960 k-points): 41 s on 4 vCPUs (AMD EPYC).", "Together these used 9.7 vCPU-minutes."]}}